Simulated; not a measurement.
{"formula": "Ba2CaPd3O6", "space_group": "Fmmm", "property": "elastic stiffness", "method": {"name": "r²SCAN, from the stresses under strains of about 1% with the atoms relaxed, at 0 K", "program": "dft", "known_error": "In our tests of r²SCAN on semiconductors and insulators without moments, the bulk modulus was typically 6% from the measured one (167 crystals), and the shear modulus 4%, mostly too high (57)."}, "notes": ["The constants are the independent ones, in Voigt's notation, with x along a and y in the plane of a and b.", "The first three moduli are a polycrystal's, as Hill's means of Reuss's and Voigt's bounds, and they give the sound speeds and the Debye temperature. The hydrostatic bulk modulus is a single crystal's, in the limit of zero pressure. The minimum conductivity is Cahill's estimate of what vibrations alone would carry in the same solid fully disordered, at high temperature, and isn't the crystal's.", "An elastically stable crystal can still have unstable vibrations.", "The remaining notes are on the crystal's structure and ground state.", "In our tests on compounds of Rh, Ir, Pd, Pt or Au with oxygen or a halogen, the gap in r²SCAN was typically 30 to 50% narrower than HSE06's, which may itself be too wide."], "caution": "Some of these results are doubtful; see the notes after them.", "structure": {"cell": {"a": 8.768, "b": 11.472, "c": 15.015}, "sites": [["Ba", "8f", 0.25, 0.25, 0.25], ["Ba", "8h", 0, 0.2319, 0], ["Ca", "8i", 0, 0, 0.3291], ["Pd", "8g", 0.3257, 0, 0], ["Pd", "16n", 0.1584, 0, 0.1516], ["O", "16m", 0, 0.1175, 0.1947], ["O", "32p", 0.1875, 0.1171, 0.3986]], "relaxed_in": "r²SCAN", "starting_structure": "a measured one from the Crystallography Open Database"}, "values": {"bulk_modulus_GPa": 86.4, "shear_modulus_GPa": 24.3, "young_modulus_GPa": 66.6, "poisson_ratio": 0.37, "elastically_stable": true, "elastic_constants_GPa": {"C11": 143, "C12": 47.8, "C13": 82.3, "C22": 144, "C23": 45.1, "C33": 144, "C44": 10.1, "C55": 27.1, "C66": 17.6}, "density_g_per_cm3": 6.42, "hydrostatic_bulk_modulus_GPa": 85.9, "bulk_modulus_bounds_GPa": [85.9, 86.8], "shear_modulus_bounds_GPa": [20.5, 28.0], "universal_anisotropy_index": 1.8, "bulk_over_shear_modulus": 3.56, "young_moduli_along_x_y_z_GPa": [92.3, 125, 94.3], "linear_compressibilities_along_x_y_z_per_TPa": [3.38, 4.73, 3.53], "longitudinal_sound_speed_km_per_s": 4.3, "transverse_sound_speed_km_per_s": 1.94, "mean_sound_speed_km_per_s": 2.19, "debye_temperature_K": 260, "minimum_lattice_thermal_conductivity_W_per_m_K": 0.73}, "ground_state": {"method": "r²SCAN", "program": "dft", "energy_above_hull_meV_per_atom": 0, "magnetic_order": "none"}, "notes_on_the_results": {"notes": ["The crystal is so anisotropic that its polycrystal's shear modulus, and what follows from that, is only a rough guide."]}, "run_times": {"this_property": ["r²SCAN relaxation in a fixed cell for the elastic constants, 7 runs (24 atoms, 63 k-points): from 12 s (1 step) to 31 s (5 steps) on 16 vCPUs (AMD EPYC), summing to 2.7 min."]}}